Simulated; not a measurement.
{"formula": "CsYbS2", "space_group": "R-3m", "property": "lattice thermal conductivity", "of": {"temperature_K": 300}, "method": {"name": "the phonons' Boltzmann equation with three-phonon, four-phonon and isotope scattering but none by electrons or spins, and wave-like tunnelling between branches, on forces from r²SCAN+rVV10", "program": "The DFT code, phono3py 4.13 and FourPhonon 1.3, with our own scripts for the force constants", "known_error": "In our test on six metals, against the lattice's part in published calculations that have the electrons' scattering, three came within 15% and three were about 2 to 4 times too high, and four carbides and nitrides that we checked for their high values were 4 to 9 times too high."}, "notes": ["The crystal is taken as perfectly ordered, and any mixing of its elements on one kind of site, as in a solid solution, would usually lower the conductivity, and greatly if their masses differ widely.", "The conductivity is a mean over directions, for the perfect lattice as it is at 0 K, whether or not that survives to this temperature.", "The force constants were fitted to the forces in 78 randomly displaced supercells, without the long-range forces of Born charges, which need a gap.", "The strongest bonds set the cubic forces' share, which says little of a loosely held atom.", "The carriers' medians are weighted by the heat that each mode carries, and that of the free path needn't be the product of the other two. These medians follow whichever modes still carry the heat, so more scattering can raise them.", "Branches are counted from the lowest at each wavevector.", "The phonons' mesh has 3,969 wavevectors, and a listed mode's share of the heat is that of all its equivalent wavevectors together. The modes nearest Γ also stand for the longer waves that the mesh misses, so their shares, and those of the lowest frequencies, depend on the mesh. The four-phonon rates are sampled at random, so the lifetime and share of a mode that is scattered mostly that way can be far off.", "Tunnelling between branches is in the conductivity, and is left out of the shares of the heat and of the medians.", "The grains' walls are taken to scatter every phonon. The values by axis within one grain include tunnelling.", "The heat capacity and the diffusivity too are the vibrations' alone.", "The supercells' electrons are smeared by 0.2 eV, which weakens any anomaly that comes from the Fermi surface.", "Wavevectors q are in the reciprocal axes of the conventional cell.", "The values leave out spin–orbit coupling.", "The remaining notes are on the crystal's structure and ground state.", "r²SCAN binds trivalent Yb too weakly, by about 0.6 eV for each Yb atom beyond its usual error, and divalent YbCl₂ by 0.4, in our tests against measurement. It also puts Yb's filled 4f levels too high, which narrows the gap of a compound of divalent Yb or closes it.", "r²SCAN+rVV10 can give a metal moments that are too large, or that the real one lacks, and can choose the wrong order."], "caution": "Some of these results are doubtful; see the notes after them.", "values": {"conductivity_W_per_m_K": 5.2, "conductivity_by_axis_W_per_m_K": {"a": 6.2, "b": 6.2, "c": 3.3}, "isotopically_pure_conductivity_W_per_m_K": 5.4, "conductivity_in_100_nm_grains_W_per_m_K": 3.7, "conductivity_by_axis_within_one_100_nm_grain_W_per_m_K": {"a": 4.5, "b": 4.5, "c": 2.1}, "frequency_below_which_heat_is_carried_in_100_nm_grains_cm-1": {"50%": 64, "90%": 106}, "percent_of_heat_by_the_lowest_three_branches_in_100_nm_grains": 51, "lattice_thermal_diffusivity_mm2_per_s": 3.7, "isochoric_heat_capacity_MJ_per_m3_K": 1.41, "heat_carriers": {"median_free_path_nm": 32, "median_speed_km_per_s": 1.6, "median_lifetime_ps": 18, "percent_of_heat_capacity_that_carries_half_the_heat": 4.7}, "frequency_below_which_heat_is_carried_cm-1": {"50%": 60, "90%": 99}, "percent_of_heat_by_frequency_cm-1": {"0 to 25": 16, "25 to 50": 22, "50 to 75": 32, "75 to 100": 21, "100 to 125": 4, "125 to 150": 0, "150 to 175": 0, "175 to 200": 0, "200 to 225": 3, "over 225": 2}, "percent_of_heat_by_branch": {"1": 20, "2": 19, "3": 17, "4": 14, "5": 18, "6": 6, "7 to 12": 6}, "modes_that_carry_the_most_heat": [{"branch": 3, "at": "q = (1/21, 0, 0)", "equivalent_wavevectors": 6, "frequency_cm-1": 17, "speed_km_per_s": 3.9, "lifetime_ps": 67, "percent_of_heat": 2.1}, {"branch": 1, "at": "q = (0, 1/21, 1/3)", "equivalent_wavevectors": 6, "frequency_cm-1": 14, "speed_km_per_s": 2.4, "lifetime_ps": 170, "percent_of_heat": 1.8}, {"branch": 2, "at": "q = (1/21, 0, 1/3)", "equivalent_wavevectors": 6, "frequency_cm-1": 15, "speed_km_per_s": 2.4, "lifetime_ps": 120, "percent_of_heat": 1.3}, {"branch": 3, "at": "q = (0, 0, 1/3)", "equivalent_wavevectors": 2, "frequency_cm-1": 19, "speed_km_per_s": 4.0, "lifetime_ps": 92, "percent_of_heat": 1.2}, {"branch": 3, "at": "q = (0, 1/21, 1/3)", "equivalent_wavevectors": 6, "frequency_cm-1": 23, "speed_km_per_s": 3.6, "lifetime_ps": 42, "percent_of_heat": 1.1}, {"branch": 1, "at": "q = (1/21, 0, 1/3)", "equivalent_wavevectors": 6, "frequency_cm-1": 11, "speed_km_per_s": 1.7, "lifetime_ps": 180, "percent_of_heat": 1.0}, {"branch": 2, "at": "q = (1/21, 0, 0)", "equivalent_wavevectors": 6, "frequency_cm-1": 10, "speed_km_per_s": 2.4, "lifetime_ps": 81, "percent_of_heat": 1.0}, {"branch": 1, "at": "q = (1/21, 0, 0)", "equivalent_wavevectors": 6, "frequency_cm-1": 9, "speed_km_per_s": 2.2, "lifetime_ps": 66, "percent_of_heat": 0.7}], "heat_capacity_weighted_anharmonic_linewidth_percent_of_frequency": 0.95, "cubic_forces_at_classical_thermal_displacements_percent_of_harmonic": 22, "four_phonon_percent_of_heat_carrying_phonons_scattering": 25, "tunnelling_percent_of_conductivity": 1}, "structure": {"cell": {"a": 4.036, "c": 23.775}, "sites": [["Cs", "3a", 0, 0, 0], ["Yb", "3b", 0, 0, 0.5], ["S", "6c", 0, 0, 0.2262]], "relaxed_in": "r²SCAN+rVV10", "starting_structure": "a calculated one from the Materials Project"}, "ground_state": {"method": "r²SCAN+rVV10", "program": "dft", "energy_above_hull_meV_per_atom": 0, "magnetic_order": "antiferromagnetic"}, "notes_on_the_results": {"notes": ["The forces are those of the antiferromagnetic state that was calculated, at 0 K. Its spins then have less symmetry than the crystal, so the fit averages the force constants over their domains, and misses the harmonic forces by 0.7%. Heat that the spins carry is left out, and so is their scattering of phonons. That scattering would lower the lattice's part, above all where the spins are disordered.", "In r²SCAN+rVV10 the crystal has no gap, or one of under 0.1 eV. Heat that electrons carry, which is most of a good metal's, is left out, and so is their scattering of phonons. In our test, InAs, InSb and black phosphorus, whose calculated gaps are under 0.1 eV, came within 13% of their measured conductivities. Cu, TiC and θ-TaN came within 15% of the lattice's part in published calculations that have that scattering, but W was 4 times as high. Al was about 2 to 3.5 times as high as published even without it. TiN, HfN, TaC and NbC, which were checked for their high values, were 4 to 9 times as high as published lattice parts.", "The conductivity would be 59% higher without four-phonon scattering, and 10% lower in the relaxation-time approximation. The rise without four-phonon scattering is more than those collisions' share suggests, partly since it rests on modes with little other scattering, which are sampled coarsely.", "Our own correction for the longest sound waves, which phono3py's mesh samples poorly, gives 5% of the conductivity.", "By the fitted force constants, the lowest optical mode at Γ is 59 cm⁻¹, moving the atoms mostly perpendicular to c, with 63% of its kinetic energy on Cs and 32% on Yb; and the lowest mode of the waves that double the cell, at q = (0, 0, 3/2), is 38 cm⁻¹, moving the atoms mostly perpendicular to c, with 78% of its kinetic energy on Yb and 22% on S. Under 40 cm⁻¹ the fit can be off by tens of cm⁻¹, and can hide a weak instability. A mode can be low because its atoms are heavy, so these shares needn't show which atom is held most loosely.", "A separate calculation of its harmonic spectrum, by frozen waves, found no imaginary mode at its own wavevectors.", "The remaining notes are on the crystal's structure and ground state.", "With an open 4f shell on Yb, the crystal may really have a gap: in our tests r²SCAN left none in NaYbS₂, to which HSE06 gave 2.2 eV."]}, "run_times": {"this_property": ["Drawing of randomly displaced supercells: 1 s on 4 vCPUs (AMD EPYC).", "r²SCAN+rVV10 single point, 82 runs (spin-polarised): from 29 s (24 atoms, 3×3×3 k-mesh) to 2.3 min (40 atoms, 48 k-points) on 16 vCPUs (AMD EPYC), summing to 82 min.", "phono3py and FourPhonon, phonon Boltzmann transport with three-phonon scattering and randomly sampled four-phonon processes, after a fit of force constants to given forces (4 atoms, 3,969 three-phonon q-points): 4.4 min on 16 vCPUs (AMD EPYC).", "Together these used 23 vCPU-hours."]}}